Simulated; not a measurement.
{"formula": "Ra2ZnTeO6", "space_group": "Fm-3m", "property": "orbital make-up of the electronic states", "method": {"name": "r²SCAN, with Löwdin's projections of the states", "program": "our DFT code", "known_error": "In our tests on 61 crystals, our DFT code and VASP agreed within 0.05 eV on a centre and 1 point on a share nine times in ten, but another choice of orbitals often changes a share by 10 to 60% of itself, and typically moves a centre by 0.1 eV, or by 0.3 for an early metal's d and 0.7 for a metal's p."}, "notes": ["Our DFT code projects the states on free atoms' orbitals, made orthogonal by Löwdin's method, and our own script averages over energy, so counts and shares are approximate.", "A shell's centre is the mean energy of the middle 80% of its filled states, over all its element's atoms, and its marks are the means around their 10% and 90% points. Its count includes its share of the bonds, so a formally empty shell has one too.", "What a shell has below the lowest energy that is counted, as in the 2s bands of N, O and F, is left out, so its count can be short.", "In our tests against measurement (in arXiv:1505.05245 and arXiv:2007.11150), r²SCAN put the d states of Zn and Cd 1.6 to 3.2 eV too high.", "Energies are from the valence-band top, and states are counted down to −12 eV, or −17 for Zn 3d and Te 5s. A shell may have gaps between its marks, so its centre is a mean and needn't be a level. Weight in a distant band can pull a mark far out, and the centre too.", "The shares of the highest filled and the lowest empty state are means over any states that are degenerate with them. Those within 0.3 eV can differ, since a flatter band nearby can outweigh that state.", "The empty d shell of Ra is projected on for the shares, and not for the counts.", "The d shell of Ra is wide enough to take in part of the neighbours' states, so its weight in the filled states can be too high.", "These states are calculated without spin–orbit coupling, which would split Te 5p.", "The remaining notes are on the crystal's structure and ground state.", "Nearly all the compounds of Ra from which the hull is built are copies of like elements' compounds, so a missing competing phase is likelier than usual.", "The gap of an oxide of Zn, Cd, In or tetravalent Sn in r²SCAN is often half the real one."], "caution": "Some of these results are doubtful; see the notes after them.", "values": {"filled_shells": {"Zn 3d": {"electrons_per_atom": 10.0, "centre_eV": -4.91, "lower_mark_eV": -5.7, "upper_mark_eV": -3.5}, "Te 5s": {"electrons_per_atom": 0.7, "centre_eV": -9.3, "lower_mark_eV": -9.6, "upper_mark_eV": -7.5}, "Te 5p": {"electrons_per_atom": 1.3, "centre_eV": -4.98, "lower_mark_eV": -6.4, "upper_mark_eV": -2.9}, "O 2p": {"electrons_per_atom": 5.2, "centre_eV": -1.75, "lower_mark_eV": -5.9, "upper_mark_eV": -0.3}}, "shares_within_0.3_eV_of_the_valence_band_top_percent": {"O 2p": 95, "Ra 6d": 1, "the rest": 3}, "shares_within_0.3_eV_of_the_conduction_band_bottom_percent": {"Te 5s": 23, "O 2p": 21, "the rest": 56}, "shares_of_the_highest_filled_state_percent": {"O 2p": 99, "the rest": 1}, "shares_of_the_lowest_empty_state_percent": {"Te 5s": 24, "O 2p": 15, "the rest": 61}}, "structure": {"cell": {"a": 8.279}, "sites": [["Ra", "8c", 0.25, 0.25, 0.25], ["Zn", "4a", 0, 0, 0], ["Te", "4b", 0.5, 0.5, 0.5], ["O", "24e", 0.2638, 0, 0]], "relaxed_in": "r²SCAN", "starting_structure": "a guess, made by putting other elements into another crystal's structure, with its cell estimated from like compounds, by learned potentials and a fit to DFT's volumes"}, "ground_state": {"method": "r²SCAN", "program": "our DFT code", "energy_above_hull_meV_per_atom": 0, "magnetic_order": "none"}, "notes_on_the_results": {"notes": ["The rest of the states lies in shells that aren't named, such as most elements' outer s, or in no orbital, as between the atoms. At the conduction-band bottom it is so large that the named shells are a poor description. Most metals' empty p shells aren't projected on, so their neighbours' counts and shares take in part of that weight."]}, "run_times": {"this_property": ["Our DFT code, r²SCAN single point with density of states, 2 runs (10 atoms, 6×6×6 k-mesh, 12×12×12 k-mesh for the density of states): 12 s each on 16 vCPUs (Intel Xeon).", "Of these, the runs added for the analysis of the shells (methods run: r²SCAN) used 3.2 vCPU-minutes.", "Of these, the runs added for the analysis of the band edges (methods run: r²SCAN) used 3.2 vCPU-minutes.", "A calculation may also rest on runs that weren't added for it."]}}